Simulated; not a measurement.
{"formula": "C12H11BrN2O2", "space_group": "P-1", "property": "orbital make-up of the electronic states", "method": {"name": "r²SCAN+rVV10, with Löwdin's projections of the states", "program": "our DFT code", "known_error": "In our tests on 61 crystals, our DFT code and VASP agreed within 0.05 eV on a centre and 1 point on a share nine times in ten, but another choice of orbitals often changes a share by 10 to 60% of itself, and typically moves a centre by 0.1 eV, or by 0.3 for an early metal's d and 0.7 for a metal's p."}, "notes": ["Our DFT code projects the states on free atoms' orbitals, made orthogonal by Löwdin's method, and our own script averages over energy, so counts and shares are approximate.", "A shell's centre is the mean energy of the middle 80% of its filled states, over all its element's atoms, and its marks are the means around their 10% and 90% points. Its count includes its share of the bonds, so a formally empty shell has one too.", "Energies are from the valence-band top, and states are counted down to −12 eV. A shell may have gaps between its marks, so its centre is a mean and needn't be a level. Weight in a distant band can pull a mark far out, and the centre too.", "The shares of the highest filled and the lowest empty state are means over any states that are degenerate with them. Those within 0.3 eV can differ, since a flatter band nearby can outweigh that state.", "The rest of the states lies in shells that aren't named, such as most elements' outer s, or in no orbital, as between the atoms.", "These states are calculated without spin–orbit coupling, which would split Br 4p.", "The remaining notes are on the crystal's structure and ground state.", "In a crystal of molecules, the gap in r²SCAN+rVV10 was typically 35 to 45% narrower than by G₀W₀ in our tests."], "caution": "Some of these results are doubtful; see the notes after them.", "values": {"filled_shells": {"C 2p": {"electrons_per_atom": 2.7, "centre_eV": -5.34, "lower_mark_eV": -9.6, "upper_mark_eV": -1.7}, "H 1s": {"electrons_per_atom": 0.7, "centre_eV": -5.96, "lower_mark_eV": -10.3, "upper_mark_eV": -3.2}, "O 2p": {"electrons_per_atom": 4.5, "centre_eV": -4.31, "lower_mark_eV": -8.4, "upper_mark_eV": -1.6}, "N 2p": {"electrons_per_atom": 3.5, "centre_eV": -4.7, "lower_mark_eV": -9.5, "upper_mark_eV": -1.4}, "Br 4p": {"electrons_per_atom": 5.0, "centre_eV": -2.57, "lower_mark_eV": -5.7, "upper_mark_eV": -1.2}}, "shares_within_0.3_eV_of_the_valence_band_top_percent": {"C 2p": 58, "N 2p": 26, "Br 4p": 10, "O 2p": 5, "the rest": 1}, "shares_within_0.3_eV_of_the_conduction_band_bottom_percent": {"C 2p": 73, "N 2p": 12, "O 2p": 9, "Br 4p": 1, "H 1s": 1, "the rest": 4}, "shares_of_the_highest_filled_state_percent": {"C 2p": 59, "N 2p": 25, "Br 4p": 10, "O 2p": 5, "the rest": 1}, "shares_of_the_lowest_empty_state_percent": {"C 2p": 71, "N 2p": 12, "O 2p": 11, "H 1s": 1, "Br 4p": 1, "the rest": 4}}, "structure": {"cell": {"a": 7.332, "b": 7.117, "c": 11.886, "alpha": 81.78, "beta": 88.15, "gamma": 68.72}, "sites": [["C", "2i", 0.0184, 0.2375, 0.0274], ["C", "2i", 0.0579, 0.1272, 0.1354], ["C", "2i", 0.0898, 0.9178, 0.803], ["C", "2i", 0.1035, 0.1764, 0.5106], ["C", "2i", 0.1008, 0.6937, 0.5132], ["C", "2i", 0.162, 0.0502, 0.6133], ["C", "2i", 0.1694, 0.6984, 0.0188], ["C", "2i", 0.2447, 0.1656, 0.4264], ["C", "2i", 0.2787, 0.851, 0.8495], ["C", "2i", 0.318, 0.7414, 0.958], ["C", "2i", 0.3325, 0.3463, 0.7642], ["C", "2i", 0.3329, 0.4572, 0.6465], ["H", "2i", 0.1045, 0.8786, 0.323], ["H", "2i", 0.1325, 0.2736, 0.9797], ["H", "2i", 0.2029, 0.0791, 0.1735], ["H", "2i", 0.2325, 0.2637, 0.7678], ["H", "2i", 0.2869, 0.4526, 0.8264], ["H", "2i", 0.3159, 0.9568, 0.6278], ["H", "2i", 0.3958, 0.8827, 0.8025], ["H", "2i", 0.3877, 0.3543, 0.5832], ["H", "2i", 0.4213, 0.553, 0.6419], ["H", "2i", 0.4639, 0.6905, 0.9949], ["H", "2i", 0.48, 0.238, 0.7871], ["O", "2i", 0.1308, 0.5863, 0.6171], ["O", "2i", 0.2323, 0.6857, 0.4456], ["N", "2i", 0.0394, 0.0342, 0.6954], ["N", "2i", 0.362, 0.1518, 0.3568], ["Br", "2i", 0.2232, 0.5483, 0.167]], "relaxed_in": "r²SCAN+rVV10", "starting_structure": "a measured one from the Crystallography Open Database"}, "ground_state": {"method": "r²SCAN+rVV10", "program": "our DFT code", "energy_above_hull_meV_per_atom": 272, "magnetic_order": "none"}, "notes_on_the_results": {"notes": ["What a shell has below the lowest energy that is counted, as in the 2s bands of N, O and F, is left out, so its count can be short. That limit may run through a band here, so the marks and centres of H 1s may depend on it.", "The remaining notes are on the crystal's structure and ground state.", "Its volume ends 8% smaller than in the measured structure from which it began. The calculation leaves out thermal and zero-point expansion."]}, "run_times": {"this_property": ["Our DFT code, r²SCAN+rVV10 single point with density of states (56 atoms, 48 k-points, 360-point k-mesh for the density of states): 78 s on 16 vCPUs (AMD EPYC)."]}}